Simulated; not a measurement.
{"title": "The residual resistivity of Ta (bcc) with F between the sites, 12.0 for each 100 of all its sites", "composition, at.%": {"Ta": 89.3, "F": 10.7}, "the perfect crystal": "Ta (bcc), Im-3m (229)", "series": ["The residual resistivity of Ta (bcc) with F between the sites", "The residual resistivity of Ta (bcc) with defects, about 12 for each 100 of all the crystal's sites", "The residual resistivity of conductors with F between the sites, about 12 for each 100 of all the crystal's sites"], "method": "The Kubo–Greenwood formula, summed by our own script on the levels and velocities of plane-wave PAW DFT in VASP 6.6.1, in r²SCAN, PBEsol and LDA, all on structures that PBEsol relaxed at 520 eV on 2×2×2 k-points. Each method has one self-consistent run on each cell, on 8 other inequivalent k-points, at 400 eV, with a Gaussian smearing of 0.1 eV and the PBE PAW datasets F and Ta. The runs have no spin, and no moments were tried. A periodic cell conducts perfectly by itself, so each one's conductivity, as a mean over directions, was summed with an added scattering rate η of 0.1 to 0.5 eV (a Lorentzian's half width), and fitted to 1/(ρ + aη) + cη. The result is the cells' mean ρ, and the extrapolation is our own. The atoms are at rest, so it leaves out phonons, as well as grain boundaries, surfaces, spin–orbit coupling and localisation beyond the cell.", "structures found by": "Three supercells of different shapes each had 200 Ta sites. In each, 24 F atoms were put at random, but at least 2.45 Å apart, on images of one place. That place is the lowest that the learned potential PET-MAD found for a lone one, by relaxing it from 3 holes and points between neighbours. Each cell was shaken and relaxed on PET-MAD, and PBEsol then relaxed its atoms and its cell. The disorder is frozen in, and wasn't annealed. We didn't calculate whether the crystal would hold so much, or would hold it in this form, so a real film may instead have other defects, clusters or a second phase.", "our tests": "We compared about 680 of our results with about 3 defects for each 100 sites, in PBEsol, with the dilute limit by another method and program, which they needn't match exactly. In hosts with ample carriers, about 530 defects with no spin gave a median of 0.99 times that limit, with four fifths between 0.78 and 1.22 times, and all between 0.3 and 2.5. Another 70 weak scatterers, whose limit is under 5 µΩ·cm, gave 0.8 to 2.3 times, and 34 that were run with spin 0.2 to 1.9. In semimetals and other hosts with few carriers, 46 gave 0.1 to 3.3 times. That leaves out the cases that we call unresolved and ten whose guests lay in another place, and no larger amount was compared. The functionals share these errors, so their spread is no bound on them.", "lab check": "This method narrowly passed its lab check on crystals. r²SCAN (or PBEsol, for three with moments) was off by a factor of 1.32 on average, where our limit for passing is 1.35, against the measured residual resistivities of 21 crystals with 2 to 26% of vacancies or solutes. It gave 0.6 to 1.3 times the measured value, but 3.5 times for one nitride whose perfect crystal is unstable. It put in the right order all ten pairs that differ only in amount, and whose measured values differ by over 20%. None had interstitials or exchanged atoms, and none was of NiAl, TiN, Ru, Mo, Rh or Ir.", "doubts": ["Some of these results are doubtful; see the notes after them."], "results": {"r²SCAN": {"the residual resistivity, in µΩ·cm": 77.2, "the same from each cell alone, µΩ·cm": [71.3, 82.7, 77.6], "the same from η of 0.2 to 0.6 eV, µΩ·cm": 77.9, "the same for the perfect crystal, which should give zero, µΩ·cm": 0.0, "states at the Fermi level, per eV and atom": 0.82, "the perfect crystal's states there": 1.2}, "PBEsol": {"the residual resistivity, in µΩ·cm": 72.9, "the same from each cell alone, µΩ·cm": [67.0, 78.4, 73.3], "the same from η of 0.2 to 0.6 eV, µΩ·cm": 73.5, "the same for the perfect crystal, which should give zero, µΩ·cm": 0.0, "states at the Fermi level, per eV and atom": 0.88, "the perfect crystal's states there": 1.3}, "LDA": {"the residual resistivity, in µΩ·cm": 71.1, "the same from each cell alone, µΩ·cm": [65.3, 76.6, 71.5], "the same from η of 0.2 to 0.6 eV, µΩ·cm": 71.7, "the same for the perfect crystal, which should give zero, µΩ·cm": 0.0, "states at the Fermi level, per eV and atom": 0.88, "the perfect crystal's states there": 1.3}}, "the methods' range, as % of their mean": 8, "the resistivity over the number of defects for each 100 of all the sites, µΩ·cm": {"r²SCAN": 6.4, "PBEsol": 6.1, "LDA": 5.9}, "each element's rough share of the states at the Fermi level within the atoms' spheres, in r²SCAN, %": {"Ta": 99, "F": 1}, "the relaxed cells, in PBEsol": {"density, g/cm³": 16.2, "the perfect crystal's density, g/cm³": 17.1, "swelling over the perfect crystal with as many sites, % by volume (unsure by 0.5 points or more)": 6.8, "a guest's mean number of host atoms within 1.25 times its distance from the second nearest": {"Ta": 4.6}, "the largest principal strain of any cell against the perfect crystal, at equal volumes, % (unsure by up to 2 points)": 0.8, "rms move of the atoms from their sites, Å": 0.22, "shortest and typical distance from an atom of the first element to the nearest of the second, Å": {"F–F": [2.17, 2.56], "F–Ta": [2.04, 2.08], "Ta–Ta": [2.5, 2.72]}}, "the first cell": {"vectors, Å": [[-3.377, -6.772, -13.315], [3.312, -13.422, 6.612], [-15.086, -1.714, 4.976]], "atoms, Å": [["F", -0.31, -18.51, -6.43], ["F", 1.52, -10.09, 5.1], ["F", -15.17, -10.07, -4.62], ["F", -12.87, -8.58, -6.8], ["F", -11.5, -8.31, 3.32], ["F", -11.1, -18.28, -0.25], ["F", -8.32, -6.8, -0.24], ["F", -10.11, -16.26, -1.78], ["F", -6.6, -15.11, -0.13], ["F", -11.69, -13.62, -3.83], ["F", -9.95, -5.15, -3.33], ["F", -11.55, -13.46, 1.72], ["F", -10.19, -18.58, -2.21], ["F", -0.09, -15.15, 2.98], ["F", -1.61, -13.62, -0.51], ["F", -0.24, -15.06, 0.71], ["F", -13.25, -18.49, 3.35], ["F", -6.55, -8.92, 1.97], ["F", -5.1, -10.1, 3.42], ["F", -14.99, -9.29, -6.72], ["F", -13.77, -8.46, 3.22], ["F", -3.12, -6.75, 1.66], ["F", -10.1, -15.12, -3.79], ["F", -6.71, -15.14, 8.3], ["Ta", -10.07, -20.31, -3.49], ["Ta", -8.34, -18.66, -5.12], ["Ta", -6.72, -16.88, -6.68], ["Ta", -6.59, -20.25, -3.4], ["Ta", -5.06, -18.53, -5.02], ["Ta", -3.49, -16.81, -6.61], ["Ta", -1.81, -14.75, -8.36], ["Ta", -1.91, -18.57, -4.98], ["Ta", -15.15, -15.14, -5.04], ["Ta", -13.44, -13.56, -6.71], ["Ta", -15.17, -18.17, -1.74], ["Ta", -13.5, -16.77, -3.42], ["Ta", -11.84, -15.33, -5.21], ["Ta", -10.04, -13.53, -6.72], ["Ta", -8.42, -11.84, -8.29], ["Ta", -6.71, -10.18, -9.96], ["Ta", -5.1, -8.56, -11.65], ["Ta", -13.7, -20.15, 0.02], ["Ta", -12.36, -18.68, -1.98], ["Ta", -10.08, -17.19, -3.78], ["Ta", -8.33, -15.21, -5.1], ["Ta", -6.73, -13.51, -6.62], ["Ta", -5.06, -11.79, -8.27], ["Ta", -3.42, -10.14, -10.01], ["Ta", -8.1, -18.73, -1.69], ["Ta", -6.76, -16.89, -3.34], ["Ta", -5.12, -15.18, -4.98], ["Ta", -3.47, -13.41, -6.62], ["Ta", -1.8, -11.76, -8.32], ["Ta", -5.04, -18.59, -1.71], ["Ta", -3.49, -16.87, -3.4], ["Ta", -1.84, -15.09, -5.01], ["Ta", -0.26, -16.81, -3.43], ["Ta", -16.96, -10.26, -6.75], ["Ta", -15.26, -8.34, -8.63], ["Ta", -15.15, -12.14, -5.07], ["Ta", -13.27, -10.62, -6.9], ["Ta", -11.56, -8.49, -8.5], ["Ta", -15.23, -15.1, -1.68], ["Ta", -13.71, -13.45, -3.26], ["Ta", -11.74, -11.81, -5.06], ["Ta", -10.01, -10.22, -6.71], ["Ta", -8.35, -8.53, -8.35], ["Ta", -6.72, -6.84, -9.96], ["Ta", -13.66, -16.79, -0.04], ["Ta", -12.04, -15.15, -1.53], ["Ta", -9.74, -13.15, -3.08], ["Ta", -8.37, -11.81, -5.03], ["Ta", -6.74, -10.16, -6.66], ["Ta", -5.09, -8.5, -8.31], ["Ta", -3.48, -6.87, -10.01], ["Ta", -11.82, -18.5, 1.74], ["Ta", -9.73, -16.74, 0.27], ["Ta", -8.18, -15.05, -1.57], ["Ta", -6.73, -13.45, -3.34], ["Ta", -5.08, -11.8, -4.98], ["Ta", -3.46, -10.13, -6.64], ["Ta", -1.84, -8.5, -8.27], ["Ta", -8.36, -18.62, 1.68], ["Ta", -6.69, -17.2, 0.01], ["Ta", -5.01, -15.16, -1.75], ["Ta", -3.47, -13.47, -3.37], ["Ta", -1.8, -11.78, -4.99], ["Ta", -3.45, -16.87, -0.05], ["Ta", -1.88, -15.25, -1.89], ["Ta", -0.12, -13.4, -3.42], ["Ta", -0.21, -17.06, -0.07], ["Ta", -15.16, -7.99, -4.96], ["Ta", -13.33, -6.61, -6.54], ["Ta", -15.22, -11.82, -1.67], ["Ta", -13.38, -10.22, -3.33], ["Ta", -11.71, -8.58, -4.94], ["Ta", -9.94, -6.9, -6.64], ["Ta", -13.6, -13.44, -0.13], ["Ta", -11.79, -11.75, -1.6], ["Ta", -10.07, -10.2, -3.35], ["Ta", -8.35, -8.55, -5.02], ["Ta", -6.71, -6.82, -6.69], ["Ta", -5.11, -5.14, -8.38], ["Ta", -13.47, -16.42, 3.24], ["Ta", -11.76, -15.5, 1.52], ["Ta", -9.98, -13.4, -0.08], ["Ta", -8.28, -11.6, -1.63], ["Ta", -6.67, -10.1, -3.37], ["Ta", -5.07, -8.47, -5.03], ["Ta", -3.47, -6.85, -6.67], ["Ta", -10.04, -16.82, 3.33], ["Ta", -8.42, -15.01, 1.8], ["Ta", -6.66, -13.02, 0.05], ["Ta", -5.02, -11.72, -1.7], ["Ta", -3.38, -10.1, -3.38], ["Ta", -1.74, -8.46, -5.07], ["Ta", -6.69, -16.48, 3.3], ["Ta", -5.0, -15.09, 1.68], ["Ta", -3.64, -13.44, 0.02], ["Ta", -1.74, -11.73, -1.76], ["Ta", -0.1, -10.12, -3.42], ["Ta", -2.1, -15.27, 1.78], ["Ta", 0.31, -13.07, 0.02], ["Ta", 1.82, -15.15, 1.55], ["Ta", -16.93, -7.12, -3.32], ["Ta", -15.15, -8.47, -1.67], ["Ta", -13.4, -6.78, -3.31], ["Ta", -13.52, -10.1, -0.13], ["Ta", -11.82, -8.5, -1.74], ["Ta", -10.03, -7.22, -3.34], ["Ta", -8.3, -5.17, -5.0], ["Ta", -13.44, -13.38, 3.22], ["Ta", -11.77, -11.41, 1.54], ["Ta", -10.07, -10.04, -0.08], ["Ta", -8.34, -8.49, -1.72], ["Ta", -6.69, -6.82, -3.4], ["Ta", -5.11, -5.12, -5.06], ["Ta", -11.73, -15.11, 4.93], ["Ta", -10.05, -13.45, 3.37], ["Ta", -8.49, -11.75, 1.66], ["Ta", -6.67, -10.05, -0.06], ["Ta", -5.0, -8.45, -1.78], ["Ta", -3.34, -6.79, -3.44], ["Ta", -1.72, -5.11, -5.08], ["Ta", -10.17, -16.85, 6.56], ["Ta", -8.41, -15.13, 4.99], ["Ta", -6.76, -13.41, 3.36], ["Ta", -5.0, -11.74, 1.66], ["Ta", -3.3, -10.09, -0.07], ["Ta", -1.67, -8.5, -1.78], ["Ta", -5.03, -15.11, 5.0], ["Ta", -3.39, -13.38, 3.35], ["Ta", -1.7, -11.65, 1.68], ["Ta", -0.04, -10.13, -0.02], ["Ta", -1.76, -15.16, 5.0], ["Ta", -0.07, -13.09, 3.27], ["Ta", -13.33, -13.37, 6.67], ["Ta", -15.04, -5.09, -1.64], ["Ta", -15.22, -8.48, 1.51], ["Ta", -13.49, -6.77, -0.06], ["Ta", -11.84, -5.06, -1.66], ["Ta", -13.51, -10.51, 3.29], ["Ta", -11.77, -8.44, 1.28], ["Ta", -10.4, -6.7, -0.13], ["Ta", -8.3, -5.02, -1.69], ["Ta", -6.77, -3.43, -3.27], ["Ta", -11.74, -11.75, 4.98], ["Ta", -10.09, -10.09, 3.32], ["Ta", -8.63, -8.4, 1.66], ["Ta", -6.26, -6.64, -0.07], ["Ta", -5.02, -5.08, -1.74], ["Ta", -3.39, -3.79, -3.35], ["Ta", -11.79, -15.24, 8.21], ["Ta", -10.12, -13.45, 6.55], ["Ta", -8.49, -11.87, 5.02], ["Ta", -7.17, -10.24, 3.49], ["Ta", -4.68, -8.24, 1.44], ["Ta", -3.25, -6.73, -0.44], ["Ta", -1.65, -5.06, -1.75], ["Ta", -8.79, -15.18, 8.22], ["Ta", -6.71, -13.48, 6.54], ["Ta", -5.04, -11.82, 5.01], ["Ta", -3.01, -10.0, 3.32], ["Ta", -1.57, -8.4, 1.61], ["Ta", -0.05, -6.72, 0.0], ["Ta", -3.33, -13.47, 6.59], ["Ta", -1.71, -11.74, 5.02], ["Ta", -0.06, -10.04, 3.3], ["Ta", -0.09, -13.52, 6.65], ["Ta", 1.57, -12.18, 4.93], ["Ta", -15.15, -5.1, 1.58], ["Ta", -13.46, -6.41, 3.23], ["Ta", -11.75, -5.02, 1.59], ["Ta", -10.04, -3.48, -0.09], ["Ta", -13.49, -10.1, 6.66], ["Ta", -11.79, -8.46, 5.35], ["Ta", -10.0, -6.65, 3.24], ["Ta", -8.32, -4.98, 1.65], ["Ta", -6.63, -3.4, -0.03], ["Ta", -11.77, -11.73, 8.21], ["Ta", -10.12, -10.13, 6.62], ["Ta", -8.43, -8.4, 5.01], ["Ta", -6.71, -6.69, 3.32], ["Ta", -5.0, -4.96, 1.69], ["Ta", -3.35, -3.43, -0.04], ["Ta", -1.71, -1.78, -1.63], ["Ta", -10.29, -13.54, 9.74], ["Ta", -8.5, -11.88, 8.17], ["Ta", -6.73, -10.17, 6.59], ["Ta", -5.05, -8.41, 5.1], ["Ta", -3.36, -6.74, 3.74], ["Ta", -1.63, -5.01, 1.67], ["Ta", -0.06, -3.39, -0.02], ["Ta", -1.64, -8.38, 5.07], ["Ta", -0.07, -6.66, 3.32], ["Ta", -13.47, -3.49, 3.28], ["Ta", -13.49, -6.75, 6.61], ["Ta", -11.75, -5.17, 4.88], ["Ta", -10.01, -3.48, 3.32], ["Ta", -7.96, -1.75, 1.67], ["Ta", -8.28, -5.15, 4.88], ["Ta", -6.6, -3.43, 3.3], ["Ta", -4.97, -1.75, 1.63], ["Ta", -0.06, -0.39, -0.01]]}, "notes_on_the_results": {"doubts": ["A relaxation stopped early, with forces of up to 0.31 eV/Å and pressures of up to 0.1 GPa."]}, "run_times": ["relaxations with the learned potential PET-MAD, and not DFT, 5 runs (55 to 224 atoms): 32 to 104 s each on 4 vCPUs (AMD EPYC, Intel Xeon).", "PBEsol relaxation, in VASP, 14 runs (200 to 224 atoms): 633 to 16,778 s each on 32 vCPUs (AMD EPYC, Intel Xeon).", "r²SCAN single point with optical matrix elements, in VASP, 6 runs (200 to 224 atoms): 2,791 to 5,208 s each on 32 vCPUs (AMD EPYC, Intel Xeon).", "PBEsol single point with optical matrix elements, in VASP, 6 runs (200 to 224 atoms): 971 to 3,216 s each on 32 vCPUs (AMD EPYC, Intel Xeon).", "LDA single point with optical matrix elements, in VASP, 6 runs (200 to 224 atoms): 1,399 to 4,752 s each on 32 vCPUs (AMD EPYC, Intel Xeon)."]}